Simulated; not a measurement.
{"formula": "Cs6VAs4", "space_group": "P6_3mc", "property": "electric field gradients and quadrupole couplings", "method": {"name": "r²SCAN+rVV10", "program": "dft", "known_error": "In our tests on 74 crystals, none a known magnet or with a U, 83 quadrupole couplings lay typically 10% from the measured ones, but small ones can be far off, and in four salts with nearly degenerate d orbitals Fe's Mössbauer splittings were mostly 1.6 to 3 times too large."}, "notes": ["The gradients are for atoms at rest. Vzz is the tensor's principal value of largest size. A coupling is the size of eQVzz/h, for the isotope's tabulated quadrupole moment Q (Stone, IAEA, INDC(NDS)-0833, 2021). A site's number counts its element's sites in the structure's order."], "caution": "Some of these results are doubtful; see the notes after them.", "structure": {"cell": {"a": 10.821, "c": 8.859}, "sites": [["Cs", "6c", 0.1437, 0.8563, 0], ["Cs", "6c", 0.4637, 0.5363, 0.3108], ["V", "2b", "1/3", "2/3", 0.71], ["As", "2b", "1/3", "2/3", 0.9749], ["As", "6c", 0.2132, 0.7868, 0.6254]], "relaxed_in": "r²SCAN+rVV10", "starting_structure": "a guess, made by putting other elements into another crystal's structure, and relaxing or resizing it with learned potentials"}, "values": {"sites": {"Cs1": {"Vzz_1e21_V_per_m2": 7.74, "asymmetry": 0.14, "isotope": "133Cs", "quadrupole_coupling_size_MHz": 0.642, "highest_NQR_line_MHz": 0.137}, "Cs2": {"Vzz_1e21_V_per_m2": -13.9, "asymmetry": 0.39, "isotope": "133Cs", "quadrupole_coupling_size_MHz": 1.16, "highest_NQR_line_MHz": 0.244}, "V": {"Vzz_1e21_V_per_m2": 0.1, "asymmetry": 0.17, "isotope": "51V", "quadrupole_coupling_size_MHz": 0.123, "highest_NQR_line_MHz": 0.026}, "As1": {"Vzz_1e21_V_per_m2": -7.92, "asymmetry": 0.04, "Vzz_axis": "along c (towards a neighbouring V)", "isotope": "75As", "quadrupole_coupling_size_MHz": 59.6, "highest_NQR_line_MHz": 29.8}, "As2": {"Vzz_1e21_V_per_m2": -8.22, "asymmetry": 0.54, "Vzz_axis": "towards a neighbouring V", "isotope": "75As", "quadrupole_coupling_size_MHz": 61.8, "highest_NQR_line_MHz": 32.4}}}, "ground_state": {"method": "r²SCAN+rVV10", "program": "dft", "energy_above_hull_meV_per_atom": 13, "magnetic_order": "antiferromagnetic", "kind_of_order_is_decided_in_this_method": false}, "notes_on_the_results": {"notes": ["By Löwdin's projections, As1's p orbital along the axis of Vzz holds 1.28 electrons, and the two across it 1.26 each on average; As2's p orbital along the axis of Vzz holds 1.31 electrons, and the two across it 1.25 each on average. These counts move charge from anions to cations, so they compare only between sites with like neighbours, and to about 0.03 electron. In our tests an imbalance of under 0.2 electron followed the gradient poorly.", "At Cs1, Cs2 and V, a coarser mesh of k-points may change the gradient by up to a quarter, or by 0.04 × 10²¹ V/m² where it is small.", "The gradients are those of the magnetic state, whose order, uneven filling of the orbitals or slight distortion can give a site a gradient or an asymmetry that the structure's symmetry forbids. Where it makes a site's atoms differ, the largest is given. Vzz runs from −8.22 to −7.97 at As2. An NQR line leaves out the hyperfine field of that order, which would split it.", "The remaining notes are on the crystal's structure and ground state.", "The magnetic order is undecided, since the lowest states are too close to rank with confidence. DFT often gives a metal weak moments that the real one lacks, so this one's may not be real.", "The ground state's Fermi level lies about 0.3 eV below a gap of about 0.5 eV, with 4 holes between them for every 44 atoms."]}, "run_times": {"this_property": ["r²SCAN+rVV10 single point with electric field gradients, 2 runs (44 atoms, spin-polarised): 13 min (36 k-points) and 28 min (72 k-points) on 16 vCPUs (Intel Xeon).", "r²SCAN+rVV10 single point (44 atoms, 108 k-points, spin-polarised): 49 min on 16 vCPUs (AMD EPYC).", "Together these used 24 vCPU-hours."]}}